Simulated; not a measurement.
{"material": "amorphous Sn₆₀Zn₄₀ oxide", "nominal_atomic_percent": {"O": 61.54, "Sn": 23.08, "Zn": 15.38}, "how_its_cells_were_made": "The learned potential PET-MAD-S 1.6 cooled 6 melts of about 100 atoms (starting temperature 3200 to 3500 K) at 69 to 77 K/ps, with its pressure corrected to DFT's, to 45% of their starting temperature, and then to 300 K in a few ps. VASP, in r²SCAN+rVV10 without spin, then relaxed each glass's atoms and volume at 0 K. Springs kept the hot anions from pairing. So fast a quench leaves more disorder than a real glass has, and the composition may really crystallise or unmix.", "cells": 6, "density": {"method": "The volume that VASP's r²SCAN+rVV10 gave after the learned potential's quench.", "known_error": "It was 4% from the measured density (root mean square) in 45 oxide glasses and dense films.", "g_per_cm3": 6.38}, "thermal_conductivity": {"method": "Calculated by the harmonic theory of Allen and Feldman, in r²SCAN+rVV10 without spin, by our plane-wave PAW DFT code. That relaxed each cell's atoms again at its volume, to 0.003 eV/Å, and found its force constants by perturbation theory, at 500 eV and Γ. They were interpolated to 4×4×4 wavevectors, with the long-ranged forces of the Born charges. A mode's diffusivity sums its couplings to the others by the heat flux, and we gave that sum's delta function a Gaussian's standard deviation of 1 meV, which is four spacings of the lower half of the modes. The modes have Bose–Einstein statistics, and the structure is frozen at every temperature. Anharmonicity, the long free paths of sound waves, any electrons' heat and a film's interfaces are left out.", "known_error": "It usually reads low, and it failed its check on films. For about 55 bulk oxide glasses at room temperature, it gave a median 0.8 of the measured value, and 0.65 to 1.1 for eight in ten. About a quarter of those were measured as diffusivities, which we multiplied by our own heat capacities. For 19 oxide and nitride films the median was 0.8 too, but that range was 0.5 to 1.6, and it predicted the changes between one laboratory's films no better than assuming none. In–Zn and In–Ga–Zn oxides read 0.45 to 0.75, and no oxide of Hf or Zr could be checked. Other temperatures are nearly unchecked, and the cold values can be much lower still, as Si₃N₄'s was at 100 K.", "numerical_tests": "In tests on three to fourteen oxide cells each, other k-points, a higher cutoff or HSE06 moved the value at 300 K by under 2%. Twice the atoms moved Al₂O₃'s by 2%, and SiO₂'s by −1 ± 8%. VASP's force constants, with our own sum, agreed within 3% in two cells.", "at_300_k_w_per_m_k": 0.839, "its_standard_error_over_the_cells": 0.01, "by_cell_at_300_k_w_per_m_k": {"1": 0.845, "2": 0.843, "3": 0.793, "4": 0.867, "5": 0.854, "6": 0.833}, "thermal_diffusivity_at_300_k_mm2_per_s": 0.324, "by_temperature_w_per_m_k": {"100 K": 0.462, "150 K": 0.613, "200 K": 0.717, "250 K": 0.789, "300 K": 0.839, "400 K": 0.9, "500 K": 0.934, "600 K": 0.954}}, "minimum_thermal_conductivity": {"method": "Cahill and Pohl's formula, for comparison, with the speeds of sound from Voigt's averages of VASP's r²SCAN+rVV10 elastic constants. For those a learned potential proposed how the ions follow a strain.", "known_error": "For about 75 oxides and nitrides, the value at 300 K was a median 1.0 times the measured one, and 0.7 to 1.6 for eight in ten. Such cells' Young's moduli average about a fifth under the measured ones, so the speeds are probably a tenth low.", "longitudinal_and_transverse_speeds_km_per_s": [5.3, 2.65], "at_300_k_w_per_m_k": 0.98, "at_high_temperature_w_per_m_k": 1.1}, "thermodynamics": {"method": "Our harmonic sums over the same r²SCAN+rVV10 modes of our DFT code, at constant volume.", "known_error": "They weren't checked against measurements. They leave out anharmonicity, expansion, the glass transition and the configurational entropy.", "heat_capacity_j_per_g_k": {"100 K": 0.177, "150 K": 0.26, "200 K": 0.325, "250 K": 0.372, "300 K": 0.407, "400 K": 0.45, "500 K": 0.475, "600 K": 0.489}, "vibrational_entropy_at_300_k_j_per_k_and_mole_of_atoms": 20.9, "zero_point_energy_mev_per_atom": 65.0}, "vibrations": {"method": "Our sums over the same harmonic r²SCAN+rVV10 modes and Allen–Feldman diffusivities of our DFT code, with the cells pooled. A participation ratio is 1 where all atoms share a mode's energy equally.", "known_error": "They weren't checked against measurements. In four cells of various glasses, VASP's wavenumbers agreed within about 5 cm⁻¹ (root mean square). So small a cell describes the lowest band poorly, and overstates a localised mode's participation ratio.", "columns": ["per cent of the modes", "their mean diffusivity in mm²/s", "per cent of the conductivity at 300 K", "their mean participation ratio at Γ", "per cent of the infrared intensity at Γ, by the Born charges of every cell"], "by_wavenumber_per_cm": {"0 to 50": [1.5, 1.01, 5.9, 0.17, 0.2], "50 to 100": [8.2, 0.477, 15.5, 0.26, 1.1], "100 to 150": [11.5, 0.41, 18.4, 0.31, 2.2], "150 to 200": [9.8, 0.395, 14.7, 0.37, 4.3], "200 to 250": [9.1, 0.334, 11.1, 0.4, 6.2], "250 to 300": [8.2, 0.252, 7.2, 0.4, 8.4], "300 to 350": [6.4, 0.208, 4.4, 0.32, 10.0], "350 to 400": [5.5, 0.217, 3.7, 0.26, 10.4], "400 to 450": [6.0, 0.222, 3.8, 0.25, 13.1], "450 to 500": [6.2, 0.251, 4.1, 0.26, 12.1], "500 to 550": [6.3, 0.256, 3.9, 0.26, 9.9], "550 to 600": [5.7, 0.234, 2.9, 0.24, 7.8], "600 to 650": [4.9, 0.219, 2.2, 0.2, 5.8], "650 to 700": [4.9, 0.16, 1.4, 0.17, 4.3], "700 to 750": [3.7, 0.102, 0.6, 0.11, 2.8], "750 to 800": [1.8, 0.048, 0.1, 0.05, 1.4], "800 to 850": [0.2, 0.016, 0.0, 0.02, 0.2]}}, "dielectric_response": {"method": "Perturbation theory in r²SCAN+rVV10 by our DFT code, on a shifted 2×2×2 mesh, with the ions' part from the harmonic modes at Γ. One soft mode can dominate that part in a cell, so these are medians over every cell.", "known_error": "These weren't themselves checked against measurements. In 356 oxide cells both constants were a median 2% above those of a method in VASP, whose static constant erred by about 25% against measured oxides. That one was 1.6 to 1.8 times too high for five of nine films with much La or Zr, and only 0.4 to 0.6 of the four highest measured constants, those of Nb₂O₅, SrTa₂O₆, LaLuO₃ and a bismuth borate.", "electronic_dielectric_constant": 4.32, "static_dielectric_constant": 15.3, "mean_born_charges_e": {"O": -2.08, "Sn": 4.06, "Zn": 2.22}}, "run_times": ["r²SCAN+rVV10 relaxation, perturbation theory with a field and Allen–Feldman sums in our DFT code, 6 runs (99 to 101 atoms): 568 to 755 s each on 16 vCPUs (AMD EPYC)."]}